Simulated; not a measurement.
{"formula": "PtCu3Zn4", "space_group": "Pmma", "property": "relaxed structure and formation energy", "method": {"name": "r²SCAN", "program": "dft", "known_error": "On alloys and other crystals with few anions or none in our tests, it missed measured formation enthalpies by 0.05 eV per atom and volumes by 1.5% on average. Its competing phases and elements may have used any of our builds. Put on one zero, their energies agreed within 0.13 meV per atom in nine of ten, but about one magnetic run in fifty ended in another state."}, "notes": ["A learned potential took the relaxation's first steps, and DFT finished it. No distortion of lower symmetry was looked for, except any that an order of spins or orbitals brings, so the crystal may be unstable against one.", "The values with spin–orbit coupling rest on a further run, with no atom moved. All the others leave it out.", "The hull is built from a list of measured and predicted phases of these elements, in the same method. Most of those were relaxed by a learned potential and then loosely by DFT, which in a few left the potential's cell as it was.", "In our tests the cohesive energies of 22 transition metals missed by 0.4 eV per atom on average, and a compound carries its elements' errors in proportion.", "The states at the Fermi level are averaged over about 0.1 eV.", "A label such as Cu1 counts that element's sites, in the structure's order.", "The formation energy is relative to fcc Pt, fcc Cu and hcp Zn.", "Our list of phases has no other structure of this formula, so none was compared."], "values": {"formation_energy_eV_per_atom": -0.237, "energy_above_hull_meV_per_atom": 21, "cohesive_energy_eV_per_atom": 3.14, "band_gap_eV": 0.0, "states_at_fermi_level_per_eV_per_atom": 0.28, "unenhanced_sommerfeld_coefficient_mJ_per_K2_per_mol_of_atoms": 0.66, "density_g_per_cm3": 10.35, "volume_Å3_per_atom": 12.99, "magnetic_order": "none", "formation_energy_with_spin_orbit_eV_per_atom": -0.229, "band_gap_with_spin_orbit_eV": 0.0, "states_at_fermi_level_with_spin_orbit_per_eV_per_atom": 0.28, "dimensions_of_bonding": 3, "is_polar": false, "nearest_neighbours_Å": {"Cu–Zn": 2.55, "Pt–Zn": 2.61}, "neighbours": {"Pt": "8 Zn at 2.61 Å and 4 Cu (2 at 2.74 and 2 at 2.76 Å) [cuboctahedron]", "Cu1": "8 Zn at 2.57 Å, 2 Cu at 2.73 Å and 2 Pt at 2.76 Å [cuboctahedron]", "Cu2": "8 Zn (6 at 2.61 and 2 at 2.62 Å), 2 Pt at 2.74 Å and 2 Cu at 2.76 Å [anticuboctahedron]", "Cu3": "8 Zn (2 at 2.55, 4 at 2.58 and 2 at 2.60 Å) and 4 Cu (2 at 2.73 and 2 at 2.76 Å) [anticuboctahedron]", "Zn1": "6 Cu (2 at 2.57, 2 at 2.58 and 2 at 2.61 Å), 2 Pt at 2.61 Å and 4 Zn (1 at 2.68, 2 at 2.75 and 1 at 2.83 Å) [cuboctahedron]", "Zn2": "6 Cu at 2.55 to 2.62 Å, 2 Pt at 2.61 Å and 4 Zn (1 at 2.68, 2 at 2.75 and 1 at 2.83 Å) [anticuboctahedron]"}, "lowest_mixture_of_other_formulas": [{"formula": "Cu3Zn", "space_group": "Pm-3m", "share_of_atoms": 0.5, "formation_energy_eV_per_atom": -0.076, "structure_is_by_analogy": true}, {"formula": "PtZn3", "space_group": "I4/mmm", "share_of_atoms": 0.5, "formation_energy_eV_per_atom": -0.441, "structure_is_from": "the Materials Project"}], "energy_above_that_mixture_meV_per_atom": 21}, "structure": {"cell": {"a": 8.577, "b": 5.511, "c": 4.396}, "sites": [["Pt", "2a", 0, 0, 0], ["Cu", "2b", 0, 0.5, 0], ["Cu", "2e", 0.25, 0, 0.3898], ["Cu", "2f", 0.25, 0.5, 0.384], ["Zn", "4h", 0, 0.2568, 0.5], ["Zn", "4k", 0.25, 0.2568, 0.8902]], "relaxed_in": "r²SCAN", "before_relaxation": {"source": "a calculated one from the Alexandria database", "space_group": "Pmma", "cell": {"a": 8.745, "b": 5.45, "c": 4.547}, "sites": [["Pt", "2a", 0, 0, 0], ["Cu", "2b", 0, 0.5, 0], ["Cu", "2e", 0.25, 0, 0.3679], ["Cu", "2f", 0.25, 0.5, 0.3636], ["Zn", "4h", 0, 0.254, 0.5], ["Zn", "4k", 0.25, 0.2551, 0.8696]]}}, "notes_on_the_results": {"notes": ["The relaxed crystal is itself among the listed phases, one from Alexandria.", "No lower state came from starting with parallel or opposed spins."]}, "run_times": {"relaxation_and_ground_state": ["The learned potential PET-MAD, first guess at the structure, which DFT may not use (16 atoms): 14 s on 4 vCPUs (AMD EPYC).", "r²SCAN single point, 4 runs (16 atoms): from 22 s (168 k-points, light settings) to 25 s (192 k-points, light settings) on 4 vCPUs (AMD EPYC), summing to 94 s.", "r²SCAN single point, 9 runs: from 10 s (16 atoms, 180 k-points, spin-polarised, light settings) to 50 s (32 atoms, 84 k-points, spin-polarised, light settings) on 16 vCPUs, summing to 2.9 min.", "r²SCAN relaxation, 2 runs (16 atoms): 18 s (180 k-points, 6 steps) and 20 s (450 k-points, 4 steps) on 16 vCPUs (AMD EPYC).", "r²SCAN single point with band energies (16 atoms, 240 k-points, bands at 210 k-points): 21 s on 16 vCPUs (AMD EPYC).", "r²SCAN single point with density of states (16 atoms, 108 k-points, 864-point k-mesh for the density of states): 22 s on 16 vCPUs (AMD EPYC).", "r²SCAN+SOC single point with density of states (16 atoms, 108 k-points, 864-point k-mesh for the density of states): 60 s on 16 vCPUs (Intel Xeon).", "Together these used 92 vCPU-minutes."]}}